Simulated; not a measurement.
{"formula": "RbMgAsS3", "space_group": "P2_1/m", "property": "relaxed structure and formation energy", "method": {"name": "r²SCAN+rVV10", "program": "dft", "known_error": "On layered crystals in our tests, it missed measured formation enthalpies by 0.08 eV per atom and volumes by 1.9% on average. Its competing phases and elements may have used any of our builds. Put on one zero, their energies agreed within 0.13 meV per atom in nine of ten, but about one magnetic run in fifty ended in another state."}, "notes": ["The hull is built from a list of measured and predicted phases of these elements, in the same method. Most of those were relaxed by a learned potential and then loosely by DFT, which in a few left the potential's cell as it was.", "A label such as S1 counts that element's sites, in the structure's order.", "The formation energy is relative to bcc Rb, hcp Mg, grey As and orthorhombic S₈.", "Our list of phases has no other structure of this formula, so none was compared.", "The gap in r²SCAN+rVV10 is typically 20 to 30% too narrow, by our tests."], "structure": {"cell": {"a": 8.766, "b": 3.918, "c": 9.73, "beta": 109.34}, "sites": [["Rb", "2e", 0.2128, 0.25, 0.2436], ["As", "2e", 0.6639, 0.25, 0.1086], ["Mg", "2e", 0.1041, 0.25, 0.6151], ["S", "2e", 0.1419, 0.25, 0.8784], ["S", "2e", 0.5453, 0.25, 0.867], ["S", "2e", 0.807, 0.25, 0.4809]], "relaxed_in": "r²SCAN+rVV10", "before_relaxation": {"source": "a guess, made by putting other elements into a known structure and scaling its cell", "space_group": "P2_1/m", "cell": {"a": 9.189, "b": 4.027, "c": 9.67, "beta": 109.59}, "sites": [["Rb", "2e", 0.2066, 0.25, 0.2379], ["As", "2e", 0.6636, 0.25, 0.1285], ["Mg", "2e", 0.0895, 0.25, 0.6106], ["S", "2e", 0.1309, 0.25, 0.8668], ["S", "2e", 0.5365, 0.25, 0.8474], ["S", "2e", 0.8143, 0.25, 0.4664]]}}, "values": {"formation_energy_eV_per_atom": -0.973, "energy_above_hull_meV_per_atom": 114, "cohesive_energy_eV_per_atom": 3.46, "band_gap_eV": 1.54, "gap_is_direct": false, "least_direct_gap_eV": 1.92, "density_g_per_cm3": 2.96, "volume_Å3_per_atom": 26.27, "magnetic_order": "none", "dimensions_of_bonding": 2, "is_polar": false, "nearest_neighbours_Å": {"As–S": 2.23, "Mg–S": 2.41, "Rb–S": 3.32}, "neighbours": {"Rb": "7 S at 3.32 to 3.53 Å", "As": "3 S (1 at 2.23 and 2 at 2.57 Å) [AsS₃ trigonal pyramid]", "Mg": "4 S (2 at 2.41, 1 at 2.47 and 1 at 2.50 Å) [MgS₄ tetrahedron, angles 102 to 117°]", "S1": "1 Mg at 2.47 Å, 2 As at 2.57 Å and 3 Rb (1 at 3.40 and 2 at 3.53 Å)", "S2": "1 As at 2.23 Å and 2 Rb at 3.32 Å", "S3": "3 Mg (2 at 2.41 and 1 at 2.50 Å) and 2 Rb at 3.37 Å"}, "shortest_distances_of_other_pairs_Å": {"Mg–Mg": 3.08, "Rb–Rb": 3.92, "Rb–Mg": 4.0}, "lowest_mixture_of_other_formulas": [{"formula": "RbAsS2", "space_group": "Cc", "share_of_atoms": 0.667, "formation_energy_eV_per_atom": -0.781, "structure_is_by_analogy": true}, {"formula": "MgS", "space_group": "Fm-3m", "share_of_atoms": 0.333, "formation_energy_eV_per_atom": -1.699, "structure_is_from": "the Materials Project"}], "energy_above_that_mixture_meV_per_atom": 114}, "notes_on_the_results": {"notes": ["DFT reaches this structure both by itself and after a learned potential has taken the relaxation's first steps. No distortion of lower symmetry was looked for, except any that an order of spins or orbitals brings, so the crystal may be unstable against one.", "Through its 3 S, As shares corners with 2 As (As–S–As 99°) and 2 Mg. Through its 4 S, Mg shares edges with 2 Mg, and corners with 2 As and 2 Mg (Mg–S–Mg 109°). That count leaves out Rb.", "The strongest bonds, judged by their lengths, form layers, and the shortest contact between those is As–S at 2.75 Å.", "No moments survive from a start with parallel spins.", "The band gap is indirect, from a point near k = (0, 0.22, 0.09) to the zone-boundary point k = (0.5, 0, 0). The least direct gap lies at the zone-boundary point k = (0.5, 0, 0). Here k is in the reciprocal axes of the conventional cell."]}, "run_times": {"relaxation_and_ground_state": ["The learned potential PET-MAD, first guess at the structure, which DFT may not use (12 atoms): 14 s on 4 vCPUs (AMD EPYC).", "r²SCAN+rVV10 single point, 2 runs (12 atoms, spin-polarised): 19 s (32 k-points) and 34 s (36 k-points) on 4 vCPUs (Intel Xeon).", "r²SCAN+rVV10 relaxation, 4 runs (12 atoms): from 9 s (24 k-points, 6 steps) to 17 s (120 k-points, 3 steps) on 16 vCPUs (Intel Xeon), summing to 52 s.", "r²SCAN+rVV10 single point with band energies, 2 runs (12 atoms, 36 k-points): 9 s (bands at 45 k-points) and 16 s (bands at 87 k-points) on 16 vCPUs (Intel Xeon).", "r²SCAN+rVV10 single point with band energies, 2 runs (12 atoms, 36 k-points): 11 s (bands at 10 k-points) and 15 s (bands at 25 k-points) on 4 vCPUs (Intel Xeon).", "Together these used 27 vCPU-minutes."]}}